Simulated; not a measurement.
{"formula": "Ir2SnSb", "space_group": "Pmc2_1", "property": "relaxed structure and formation energy", "method": {"name": "r²SCAN", "program": "our DFT code", "known_error": "On compounds other than oxides and halides in our tests, it missed measured formation enthalpies by 0.06 eV per atom and volumes by 1.6% on average. Its competing phases and elements may have used any of our builds. Put on one zero, their energies agreed within 0.13 meV per atom in nine of ten, but about one magnetic run in fifty ended in another state."}, "notes": ["A learned potential took the relaxation's first steps, and DFT finished it. No distortion of lower symmetry was looked for, except any that an order of spins or orbitals brings, so the crystal may be unstable against one.", "The values with spin–orbit coupling rest on a further run, with no atom moved. All the others leave it out. In our tests on six compounds, our DFT code and VASP differed by 0.01 eV per atom on average in the coupling's effect on the formation energy.", "The hull is built from a list of measured and predicted phases of these elements, in the same method. Most of those were relaxed by a learned potential and then loosely by DFT, which in a few left the potential's cell as it was.", "In our tests the cohesive energies of 22 transition metals missed by 0.4 eV per atom on average, and a compound carries its elements' errors in proportion.", "The states at the Fermi level are averaged over about 0.1 eV.", "A label such as Ir1 counts that element's sites, in the structure's order.", "The formation energy is relative to fcc Ir, grey Sn and rhombohedral Sb.", "Our list of phases has no other structure of this formula, so none was compared.", "r²SCAN puts grey tin, the reference for Sn, about 0.1 eV per atom too far below white tin, the metal (against the real difference in Mehl et al., arXiv:2010.07168). So a metal's formation energy can be about 0.1 eV too high for each Sn atom, as our fit to measured intermetallics also finds, with a wide scatter. That changes its energy above the hull only where elemental Sn is a competing phase."], "structure": {"cell": {"a": 3.984, "b": 6.685, "c": 5.72}, "sites": [["Ir", "2a", 0, 0.0327, 0], ["Ir", "2b", 0.5, 0.4657, 0.0075], ["Sn", "2a", 0, 0.34, 0.2966], ["Sb", "2b", 0.5, 0.1662, 0.707]], "relaxed_in": "r²SCAN", "before_relaxation": {"source": "a calculated one from the Open Quantum Materials Database", "space_group": "Pmc2_1", "cell": {"a": 4.014, "b": 6.652, "c": 5.79}, "sites": [["Ir", "2a", 0, 0.0381, 0], ["Ir", "2b", 0.5, 0.4599, 0.0094], ["Sn", "2a", 0, 0.3431, 0.3018], ["Sb", "2b", 0.5, 0.1637, 0.7034]]}}, "values": {"formation_energy_eV_per_atom": -0.269, "energy_above_hull_meV_per_atom": 21, "cohesive_energy_eV_per_atom": 5.28, "band_gap_eV": 0.0, "states_at_fermi_level_per_eV_per_atom": 0.23, "unenhanced_sommerfeld_coefficient_mJ_per_K2_per_mol_of_atoms": 0.54, "density_g_per_cm3": 13.62, "volume_Å3_per_atom": 19.04, "magnetic_order": "none", "formation_energy_with_spin_orbit_eV_per_atom": -0.235, "band_gap_with_spin_orbit_eV": 0.0, "states_at_fermi_level_with_spin_orbit_per_eV_per_atom": 0.22, "dimensions_of_bonding": 3, "is_polar": true, "nearest_neighbours_Å": {"Ir–Sb": 2.64, "Ir–Sn": 2.66}, "neighbours": {"Ir1": "2 Sn at 2.66 and 2.75 Å, 4 Sb (2 at 2.67 and 2 at 2.75 Å) and 2 Ir at 2.89 Å", "Ir2": "2 Sb at 2.64 and 2.71 Å, 4 Sn (2 at 2.67 and 2 at 2.72 Å) and 2 Ir at 2.90 Å", "Sn": "6 Ir at 2.66 to 2.75 Å and 2 Sb at 3.29 Å", "Sb": "6 Ir at 2.64 to 2.75 Å and 2 Sn at 3.29 Å"}, "shortest_distances_of_other_pairs_Å": {"Sn–Sn": 3.57, "Sb–Sb": 3.62}, "lowest_mixture_of_other_formulas": [{"formula": "IrSn", "space_group": "P6_3/mmc", "share_of_atoms": 0.5, "formation_energy_eV_per_atom": -0.253, "structure_is_from": "the Materials Project"}, {"formula": "IrSb2", "space_group": "P2_1/c", "share_of_atoms": 0.375, "formation_energy_eV_per_atom": -0.434, "structure_is_from": "the Materials Project"}, {"formula": "Ir", "share_of_atoms": 0.125}], "energy_above_that_mixture_meV_per_atom": 21}, "notes_on_the_results": {"notes": ["The relaxed crystal is itself among the listed phases, one from OQMD.", "No lower state came from starting with parallel spins."]}, "run_times": {"relaxation_and_ground_state": ["The learned potential PET-MAD, first guess at the structure, which DFT may not use (8 atoms): 10 s on 4 vCPUs (Intel Xeon).", "Our DFT code, r²SCAN single point, 5 runs (8 atoms): from 14 s (60 k-points, spin-polarised) to 56 s (588 k-points) on 4 vCPUs, summing to 2.2 min.", "Our DFT code, r²SCAN relaxation (8 atoms, 240 k-points, 8 steps): 48 s on 4 vCPUs (Intel Xeon 6975P-C).", "Our DFT code, r²SCAN single point with band energies (8 atoms, 280 k-points, bands at 256 k-points): 69 s on 4 vCPUs (Intel Xeon Platinum 8488C).", "Our DFT code, r²SCAN single point with density of states (8 atoms, 160 k-points, 1,280-point k-mesh for the density of states): 7 s on 16 vCPUs (AMD EPYC).", "Our DFT code, r²SCAN+SOC single point with density of states (8 atoms, 160 k-points, 1,280-point k-mesh for the density of states): 41 s on 16 vCPUs (AMD EPYC).", "Together these used 30 vCPU-minutes."]}}